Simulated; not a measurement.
{"formula": "La2SiO5", "space_group": "C2/c", "property": "surface energy and band edges", "of": {"face": "(1 0 -1)", "termination": "half a plane of O, with O at 0.57 Å beneath it as cut"}, "method": {"name": "r²SCAN on a slab, with HSE06 for the band edges that are marked so", "program": "dft", "known_error": "In our tests on ten faces, ionisation energies were on average 0.4 eV off in HSE06 and 0.8 in r²SCAN, and up to 1.1 and 1.7 too low (MgO), and seven faces' affinities 0.3 and 0.4 eV off on average, and up to 0.9 and 1.2; the surface energy is untested."}, "notes": ["The band edges are the crystal's own, and leave out the face's states in the gap.", "The cut leaves half of one plane on each side, and a face that ends in a whole plane can have very different values.", "The cut breaks 17.4 La–O (2.38 to 3.26 Å) bonds per nm², for the two new faces together.", "The slab is bare and stoichiometric. A learned potential (PET-OMat) chose its cut and starting positions, from which r²SCAN relaxed it, with its middle held. A reconstruction may have been missed.", "The remaining notes are on the crystal's structure and ground state.", "The gap in r²SCAN is typically 20 to 30% too narrow, by our tests."], "caution": "Some of these results are doubtful; see the notes after them.", "values": {"surface_energy_J_per_m2": 0.93, "ionisation_energy_eV": 6.13, "electron_affinity_eV": 1.0, "ionisation_energy_hse06_eV": 6.84, "electron_affinity_hse06_eV": 0.56, "gap_at_face_eV": 4.24, "filled_surface_states_above_valence_top_eV": 0.46, "empty_surface_states_below_conduction_bottom_eV": 0.43, "tensile_surface_stress_averaged_over_directions_N_per_m": 0.2, "outer_atoms_move_out_from_slab_middle_A": {"O": -0.21}}, "structure": {"cell": {"a": 14.846, "b": 7.052, "c": 11.072, "beta": 121.6}, "sites": [["La", "8f", 0.0369, 0.2495, 0.4628], ["La", "8f", 0.1461, 0.1235, 0.8313], ["Si", "8f", 0.1787, 0.4153, 0.3126], ["O", "8f", 0.0167, 0.0891, 0.8947], ["O", "8f", 0.0964, 0.5143, 0.1589], ["O", "8f", 0.118, 0.2203, 0.3124], ["O", "8f", 0.1913, 0.4448, 0.9386], ["O", "8f", 0.2067, 0.13, 0.6649]], "relaxed_in": "r²SCAN", "starting_structure": "a calculated one from the Alexandria database", "slab": {"atoms": 96, "thickness_A": 16.1, "surface_cell": {"a": 7.05, "b": 13.07, "gamma": 90.0}}}, "ground_state": {"method": "r²SCAN", "program": "dft", "energy_above_hull_meV_per_atom": 23, "magnetic_order": "none"}, "notes_on_the_results": {"notes": ["The lowest of the face's empty states lies only 1.43 eV under the vacuum level, and so may reach well outside the face.", "Another cut of this face, which the learned potential puts about as low or lower, wasn't calculated to the end or failed a check.", "The remaining notes are on the crystal's structure and ground state.", "The crystal lies 23 meV per atom above another structure of this formula, one from the Materials Project in space group P2_1/c."]}, "run_times": {"this_property": ["The learned potential PET-OMat, first guess at the structure, which DFT may not use (32 atoms): 14 s on 4 vCPUs (AMD EPYC).", "The learned potential PET-OMat, screening and relaxations of candidate slabs, 4 runs: from 2.5 min (at most 128 atoms, 1 face) to 11 min (at most 128 atoms, 13 faces) on 16 vCPUs, summing to 24 min.", "r²SCAN relaxation in a fixed cell, 7 runs (cell with vacuum): from 37 s (64 atoms, 6 k-points, 6 steps) to 3.1 min (96 atoms, 9 k-points, 9 steps) on 16 vCPUs (AMD EPYC), summing to 8.8 min.", "r²SCAN single point, 10 runs: from 12 s (32 atoms, 36 k-points) to 67 s (96 atoms, 9 k-points, cell with vacuum) on 16 vCPUs (AMD EPYC), summing to 4.9 min.", "r²SCAN single point, 3 runs: from 23 s (32 atoms, 3×3×3 k-mesh) to 43 s (64 atoms, 2 k-points, cell with vacuum) on 4 vCPUs (AMD EPYC), summing to 98 s.", "r²SCAN single point with band energies, 3 runs (96 atoms, cell with vacuum): from 90 s (6 k-points, bands at 14 k-points) to 2.5 min (9 k-points, bands at 15 k-points) on 16 vCPUs (AMD EPYC), summing to 6.2 min.", "r²SCAN single point with band energies, 2 runs (32 atoms, bands at 1 k-point): 19 s (12 k-points) and 21 s (18 k-points) on 4 vCPUs (AMD EPYC).", "HSE06 single point with band energies (32 atoms, 12 k-points, bands at 1 k-point): 27 s on 16 vCPUs (AMD EPYC).", "HSE06 single point, 3 runs (64 atoms, cell with vacuum): from 33 min (2 k-points) to 1.9 h (4 k-points) on 16 vCPUs (AMD EPYC), summing to 3.6 h.", "Together these used 70 vCPU-hours.", "These runs were for 4 cuts of its faces together."]}}